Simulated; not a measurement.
{"formula": "KCr4O8", "space_group": "I4/m", "property": "surface energy and work function", "of": {"face": "(1 0 0)", "termination": "half a plane of K, with O at 0.39 Å beneath it as cut"}, "method": {"name": "r²SCAN on a slab", "program": "dft", "known_error": "In our r²SCAN tests on four faces of Fe and Ni, work functions were 0.25 to 1.0 eV too low, and Fe's mean surface energy matched measurement; other magnets' are untested."}, "notes": ["The slab was started in the crystal's magnetic order, and no other was tried at the face.", "The surface stress is rough: in our test on one face of a metal, it went from 0.8 to 1.9 N/m with the mesh and the thickness.", "The moments are sizes, for each element's outermost atoms, however deep those lie. Each is within a sphere whose radius is about 0.4 of its atom's shortest bond, so a change in that bond at the face changes the value by that alone.", "The cut leaves half of one plane on each side, and a face that ends in a whole plane can have very different values.", "The cut breaks 21.0 K–O (2.88 to 3.31 Å) and 7.0 Cr–O (1.87 Å) bonds per nm², for the two new faces together.", "The slab's atoms weren't shaken in DFT, so any distortion that orders the orbitals at the face may have been missed. In our tests with a U on six faces whose ions have a choice of orbitals, shaking lowered two surface energies, by 12 and 23%.", "The slab is bare and stoichiometric. A learned potential (PET-OMat) chose its cut and starting positions, from which r²SCAN relaxed it. A reconstruction may have been missed, and no other thickness was tried.", "The remaining notes are on the crystal's structure and ground state.", "Without a U, r²SCAN can turn an insulating oxide or halide with moments into a metal.", "r²SCAN can give a metal moments that are too large, or that the real one lacks, and can choose the wrong order."], "caution": "Some of these results are doubtful; see the notes after them.", "structure": {"cell": {"a": 9.745, "c": 2.937}, "sites": [["K", "2a", 0, 0, 0], ["Cr", "8h", 0.1523, 0.3362, 0], ["O", "8h", 0.0398, 0.6627, 0], ["O", "8h", 0.2977, 0.6541, 0]], "relaxed_in": "r²SCAN", "starting_structure": "a calculated one from the Materials Project", "slab": {"atoms": 78, "thickness_A": 14.6, "surface_cell": {"a": 5.87, "b": 9.74, "gamma": 90.0}}}, "values": {"surface_energy_J_per_m2": 0.87, "work_function_eV": 4.23, "tensile_surface_stress_averaged_over_directions_N_per_m": 0.7, "outer_atoms_move_out_from_slab_middle_A": {"K": -0.41}, "moment_within_spheres_of_topmost_atoms_μB": {"Cr": 2.14}, "their_moment_within_spheres_in_the_crystal_μB": {"Cr": 1.94}}, "ground_state": {"method": "r²SCAN", "program": "dft", "energy_above_hull_meV_per_atom": 0, "magnetic_order": "ferromagnetic"}, "notes_on_the_results": {"notes": ["In r²SCAN+U (U = 1 eV on Cr) the crystal is a metal. Here it's relaxed and cut without the U, which our slabs keep only for closed shells, or for magnets with a clear gap. The slab's d or f electrons may still have settled in other orbitals than the crystal's, which isn't checked directly."]}, "run_times": {"this_property": ["The learned potential PET-OMat, first guess at the structure, which DFT may not use (13 atoms): 10 s on 4 vCPUs (AMD EPYC).", "The learned potential PET-OMat, screening and relaxations of candidate slabs, 4 runs: from 1.9 min (at most 96 atoms, 1 face) to 4.4 min (at most 96 atoms, 13 faces) on 16 vCPUs (AMD EPYC), summing to 12 min.", "r²SCAN relaxation in a fixed cell, 3 runs (spin-polarised, cell with vacuum): from 2.3 min (91 atoms, 16 k-points, 12 steps) to 5.7 min (78 atoms, 28 k-points, 8 steps) on 16 vCPUs (AMD EPYC), summing to 11 min.", "r²SCAN single point, 6 runs (spin-polarised): from 68 s (13 atoms, 1,620 k-points) to 6.1 min (78 atoms, 60 k-points, cell with vacuum) on 16 vCPUs (AMD EPYC), summing to 17 min.", "Together these used 10 vCPU-hours.", "These runs were for 3 cuts of its faces together."]}}